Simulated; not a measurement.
{"formula": "AgCrGeS3", "space_group": "Cmcm", "property": "Bader charges", "method": {"name": "r²SCAN, with Bader's analysis of the density", "program": "our DFT code", "known_error": "In our tests on over 100 crystals, our DFT code's and VASP's mean charges of an element differed by 0.01 e in the median, and by about 0.3 e at most, in perchlorates, where our DFT code's match a calculation with all the electrons."}, "notes": ["A Bader charge is not an oxidation state: in a salt it's usually smaller, and in an alloy it also counts how the atoms share the space.", "Our own script averages the atoms' charges, and gives any maximum of the density on a bond between two like atoms of a non-metal or metalloid to those atoms.", "The remaining notes are on the crystal's structure and ground state.", "r²SCAN can choose the wrong magnetic order, or give one to a crystal that really has none."], "caution": "The crystal's structure or ground state is in some doubt; see the notes after the results.", "structure": {"cell": {"a": 3.492, "b": 14.06, "c": 9.545}, "sites": [["Ag", "4c", 0, 0.3126, 0.25], ["Cr", "4a", 0, 0, 0], ["Ge", "4c", 0, 0.6582, 0.25], ["S", "4c", 0, 0.0411, 0.25], ["S", "8f", 0, 0.3838, 0.0173]], "relaxed_in": "r²SCAN", "starting_structure": "a calculated one from the Open Quantum Materials Database"}, "values": {"mean_charges_e": {"Ag": 0.34, "Cr": 1.41, "Ge": 0.88, "S": -0.88}, "mean_basin_volumes_Å3": {"Ag": 21.5, "Cr": 9.7, "Ge": 16.3, "S": 23.2}}, "ground_state": {"method": "r²SCAN", "program": "our DFT code", "energy_above_hull_meV_per_atom": 70, "magnetic_order": "antiferromagnetic"}, "notes_on_the_results": {"notes": ["The remaining notes are on the crystal's structure and ground state.", "In rougher runs, whose k-points may differ, another magnetic order lies only 2.2 meV per Cr above the one that is given, and has a gap in r²SCAN that is about 0.4 eV narrower.", "Without a U, the gap in r²SCAN of a compound with moments on an open d shell can be several times too narrow."]}, "run_times": {"this_property": ["Our DFT code, r²SCAN single point with Bader charges (12 atoms, 180 k-points, spin-polarised): 29 s on 16 vCPUs (AMD EPYC)."]}}